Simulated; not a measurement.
{"subject": "A step of wet etching: the Si–O bond of Si(CH₂CH₂CF₃)(OH)₂–OSiH₃, attacked in water by H₃O⁺ (hydrolysis), with 3 further water molecules", "context": "The cluster is a free molecule that stands for one site of a low-k film or a silane's monolayer, with no lattice to hold it. The etchant is met in acid baths. Clusters and etchants are crossed systematically, so this needn't be a workable etch, and one step's rate isn't a film's etch rate.", "cluster_smiles": "O[Si:1](O)(CCC(F)(F)F)[O:2][SiH3]", "etchant_smiles": "[OH3+:3]", "numbered_atoms": "1 is the centre, 2 leaves it, and 3 or an atom like it attacks. Protons on N, O, S and halogens are free to move, so the names are of the starting forms.", "total_charge": 1, "method": {"search": "A learned potential (OrbMol-v2), with a correction for the solvent that we fitted to DFT, searched at random for the complexes, intermediates and saddles, with protons passing directly or by way of the other molecules. It kept only paths on which the named etchant breaks the named bond, though a water may bind the centre too, and which leave the cluster's other bonds whole. So an attack by another of the molecules, on another bond or on a capping group may be faster. Most of that search ran on a quicker network that we taught to copy the potential, which then refined the lowest. All structures are closed shells, so no path by way of radicals, or of the solid's own electrons and holes, was searched.", "structures_and_vibrations": "B3LYP-D4 in PySCF, in a C-PCM continuum of water with SMD's radii (but at least 2 Å for metals), then converged the lowest candidates, followed each saddle downhill to both its ends by relaxations in short steps, and gave the vibrations, by differences of its forces. Its basis is def2-SVP on H to F, and def2-TZVP on heavier atoms without the main groups' f functions, with diffuse functions on N, chalcogens and halogens. Every structure, vibration and energy here is from DFT or beyond. ", "energies": "Final energies are single points by PySCF, in the def2-TZVPD basis with density fitting, in SMD's continuum of water at 25 °C, with SMD18's radii for Br and I and at least 2 Å for each metal. Elements past Kr have def2's scalar-relativistic core potentials, and there is no other relativity, no spin–orbit coupling and no counterpoise correction. The second continuum is C-PCM, with 1.2 times the van der Waals radii (1.32 Å for H, and at least 2.4 Å for metals) and no surface tensions. The values in a vacuum are on the same structures. There most ions with two or more negative charges don't bind their last electrons, which only the basis holds in. CCSD(T) is a composite estimate of its basis limit in a vacuum, with ωB97M-V's solvation energy added: Hartree–Fock in quadruple zeta, MP2's correlation extrapolated from triple and quadruple zeta (both by PySCF), and Psi4's DLPNO-CCSD(T) less its local MP2 in triple zeta, with its normal cut-offs, but for a tight one on pairs and looser ones on triples. The bases are jun-cc-pV(n+d)Z for H, B to F and Al to Cl, cc-pwCVnZ for the d block, and aug-cc-pwCVnZ less its highest diffuse shell for the heavier p block, with core potentials from Cu on. The d block's outer cores and the heavier p block's d shells are correlated, and other cores are frozen. On 14 small reactions of ours, the local approximation was 0.014 eV (0.6% of their mean size) from canonical CCSD(T) on average, and at most 0.04 eV (3%), and bound every complex a little too weakly.", "charges_and_bond_orders": "Charges, Wiberg's bond orders (both in intrinsic atomic orbitals) and frontier levels are ωB97M-V's in SMD. Atoms are numbered by their lines in that point's own structure, and angles are in degrees.", "free_energies": "A free energy adds to each method's energy the zero-point and thermal terms of a rigid rotor and harmonic oscillator, with Grimme's free-rotor entropy for soft modes, at 1 mol/L. Each state is the lowest arrangement that was found for it, with no symmetry number or entropy of conformers, so values are for one bond. Changes of conformer and of hydrogen bonds, the moves of protons away from an intermediate's centre or within the reactants' and products' complexes, and a metal's uptake of water are all taken to be fast.", "barriers_and_rates": "The barrier is the largest rise in free energy along the path, from the separate reactants, their complex, or any intermediate that is reached before that rise's top. B3LYP-D4, with estimated thermal terms, judges which minima off the path are so reached. But where such a minimum seemed deep enough to raise the barrier, and its way in lay within about 30 kJ/mol of that top, ωB97M-V at 25 °C settles it for all methods. Every method's barrier is along the path that is lowest by ωB97M-V, which needn't be its own lowest. Rates are Eyring's, with no tunnelling or recrossing. The continuum is that of pure water at 25 °C at every temperature, which is a rough stand-in for a hot or concentrated bath, and its own entropy is counted in the energy. Bringing molecules together costs a gas's entropy here, so a barrier from the separate reactants probably grows too fast with temperature, by roughly 15 kJ/mol in 100 K, and these rates give no reliable activation energy."}, "known_errors": "These calculations missed their check against measurements, in every method. On 31 measured rates of molecules in water, ωB97M-V's barriers are 13 kJ/mol (17%) off on average, which is over a hundredfold in rate. It orders 49 of 53 clearly different pairs of molecules' rates rightly, but its differences are about as far off as the measured ones are large. Against 19 etch rates of Si, Ge and their compounds, each taken as one site's barrier, it's 27 kJ/mol (30%) off, and orders only 16 of 21 clear pairs rightly, so it doesn't predict selectivities. Its 22 activation energies are 30 kJ/mol (51%) too low on average. No molecule tested an oxidation, fluoride's attack on Si, or any bond of Si or Ge but Si–O, and nothing tested HfO₂, ZrO₂, a low-k film or any III–V compound but AlN. For Si–O bonds, ωB97M-V's barriers are 13 kJ/mol (19%) too high on average for four methylsiloxanes with H₃O⁺ and OH⁻, but 30 (30%) too low against six etch rates of silica. H₃O⁺ has to stay beside the bond, and one of its own few waters attacks, so its barrier is probably higher than in a bath. Water's own path also runs in such a bath, so a barrier above water's doesn't mean that this etchant slows the step. In our own tests, three new searches in place of the one, with an earlier and less thorough way of following them up, moved 102 barriers by 4 kJ/mol (6%) on average, 13 of them by over 10, and by at most 26. Converging and vibrating the structures again in a triple-zeta basis on every atom moved 21 smaller cases' barriers by 1.2 kJ/mol (1.4%) on average, and by at most 4. The forces leave out the grid's response. Adding it, on a finer grid, moved 34 structures' free energies by 0.3 kJ/mol on average (0.4% of a typical barrier), and by at most 3.", "separate_reactants": {"about": "The zero of every level is the cluster alone at 1 mol/L, and the etchant together with its waters at 1 mol/L, each in the continuum.", "cluster": {"centre": "Si2", "centre's_charge": 1.87, "centre's_neighbours": [{"atoms": "Si2–O10", "group": "O(Si), which leaves", "length_ang": 1.628, "bond_order": 0.73, "charge": -1.02, "hydrogen_bonds_accepted": 0}, {"atoms": "Si2–O1", "group": "OH", "length_ang": 1.647, "bond_order": 0.75, "charge": -0.91, "hydrogen_bonds_accepted": 0, "angle_from_the_leaving_atom": 105}, {"atoms": "Si2–O3", "group": "OH", "length_ang": 1.644, "bond_order": 0.76, "charge": -0.91, "hydrogen_bonds_accepted": 0, "angle_from_the_leaving_atom": 109}, {"atoms": "Si2–C4", "group": "CH₂(C)", "length_ang": 1.853, "bond_order": 0.76, "charge": -0.75, "angle_from_the_leaving_atom": 112}], "highest_filled_eV": -10.877, "lowest_empty_eV": 0.72, "imaginary_modes_counted_as_real_per_cm": ["7i"]}, "etchant_with_its_waters": {"molecules": "H₃O⁺ + 3 H₂O", "highest_filled_eV": -12.24, "imaginary_modes_counted_as_real_per_cm": ["30i"]}}, "mechanism": "associative: the centre takes a new group, and the bond breaks afterwards", "lowest_path_found": [{"point": "the reactants' complex", "molecules": "Si₂C₃H₉O₃F₃ + H₃O⁺ + 3 H₂O", "energy_without_thermal_terms_by_ωB97M-V_kJ_per_mol": -35.8, "centre": "Si2", "centre's_charge": 1.84, "centre's_neighbours": [{"atoms": "Si2–O10", "group": "O(Si), which leaves", "length_ang": 1.625, "bond_order": 0.74, "charge": -1.01, "hydrogen_bonds_accepted": 0}, {"atoms": "Si2–O1", "group": "OH", "length_ang": 1.638, "bond_order": 0.76, "charge": -0.89, "hydrogen_bonds_accepted": 1, "angle_from_the_leaving_atom": 113}, {"atoms": "Si2–O3", "group": "OH", "length_ang": 1.663, "bond_order": 0.7, "charge": -0.86, "hydrogen_bonds_accepted": 1, "angle_from_the_leaving_atom": 108}, {"atoms": "Si2–C4", "group": "CH₂(C)", "length_ang": 1.855, "bond_order": 0.78, "charge": -0.74, "angle_from_the_leaving_atom": 112}]}, {"point": "saddle 1", "what": "Between the two ends of its descents, Si2–O14 forms, H27 moves from O13 to O10 and H29 moves from O15 to O13.", "unstable_mode_per_cm": "121i", "that_mode_mostly_changes": ["O13–H27", "O10–H27"], "free_energy_at_25_C_kJ_per_mol": {"ωB97M-V": 93.5, "PBE0-D3(BJ)": 94.9, "r²SCAN-D4": 91.4, "LC-ωPBE-D3(BJ)": 95.2, "ωB97M-V in C-PCM": 95.4}, "energy_without_thermal_terms_by_ωB97M-V_kJ_per_mol": 18.3, "centre": "Si2", "centre's_charge": 1.79, "centre's_neighbours": [{"atoms": "Si2–O10", "group": "OH(Si), which leaves", "length_ang": 1.823, "bond_order": 0.46, "charge": -0.87, "hydrogen_bonds_accepted": 0}, {"atoms": "Si2–O1", "group": "OH", "length_ang": 1.651, "bond_order": 0.76, "charge": -0.88, "hydrogen_bonds_accepted": 0, "angle_from_the_leaving_atom": 88}, {"atoms": "Si2–O3", "group": "OH", "length_ang": 1.665, "bond_order": 0.72, "charge": -0.87, "hydrogen_bonds_accepted": 1, "angle_from_the_leaving_atom": 91}, {"atoms": "Si2–C4", "group": "CH₂(C)", "length_ang": 1.868, "bond_order": 0.76, "charge": -0.73, "angle_from_the_leaving_atom": 96}, {"atoms": "Si2–O14", "group": "OH₂", "length_ang": 2.015, "bond_order": 0.35, "charge": -0.71, "hydrogen_bonds_accepted": 0, "angle_from_the_leaving_atom": 176}], "other_changing_bonds": [{"atoms": "O10–H27", "length_ang": 1.115, "bond_order": 0.51}, {"atoms": "O13–H27", "length_ang": 1.329, "bond_order": 0.32}, {"atoms": "O15–H29", "length_ang": 1.661, "bond_order": 0.13}]}, {"point": "intermediate 1", "what": "an adduct", "molecules": "Si₂C₃H₁₂O₄F₃⁺ + 3 H₂O", "free_energy_at_25_C_kJ_per_mol": {"ωB97M-V": 81.2, "PBE0-D3(BJ)": 85.6, "r²SCAN-D4": 84.5, "LC-ωPBE-D3(BJ)": 82.2, "ωB97M-V in C-PCM": 83.0}, "energy_without_thermal_terms_by_ωB97M-V_kJ_per_mol": 12.9, "centre": "Si2", "centre's_charge": 1.79, "centre's_neighbours": [{"atoms": "Si2–O10", "group": "OH(Si), which leaves", "length_ang": 1.965, "bond_order": 0.35, "charge": -0.84, "hydrogen_bonds_accepted": 0}, {"atoms": "Si2–O1", "group": "OH", "length_ang": 1.654, "bond_order": 0.76, "charge": -0.9, "hydrogen_bonds_accepted": 0, "angle_from_the_leaving_atom": 90}, {"atoms": "Si2–O3", "group": "OH", "length_ang": 1.66, "bond_order": 0.73, "charge": -0.89, "hydrogen_bonds_accepted": 0, "angle_from_the_leaving_atom": 83}, {"atoms": "Si2–C4", "group": "CH₂(C)", "length_ang": 1.871, "bond_order": 0.76, "charge": -0.73, "angle_from_the_leaving_atom": 90}, {"atoms": "Si2–O13", "group": "OH₂", "length_ang": 1.842, "bond_order": 0.46, "charge": -0.71, "hydrogen_bonds_accepted": 0, "angle_from_the_leaving_atom": 176}], "imaginary_modes_counted_as_real_per_cm": ["26i"]}, {"point": "saddle 2", "what": "Between the two ends of its descents, Si2–O10 breaks and H26 moves from O13 to O12.", "unstable_mode_per_cm": "510i", "that_mode_mostly_changes": ["O13–H26", "O12–H26"], "free_energy_at_25_C_kJ_per_mol": {"ωB97M-V": 97.2, "PBE0-D3(BJ)": 96.3, "r²SCAN-D4": 92.0, "LC-ωPBE-D3(BJ)": 97.9, "ωB97M-V in C-PCM": 102.5}, "energy_without_thermal_terms_by_ωB97M-V_kJ_per_mol": 23.3, "centre": "Si2", "centre's_charge": 1.8, "centre's_neighbours": [{"atoms": "Si2–O10", "group": "OH(Si), which leaves", "length_ang": 2.065, "bond_order": 0.3, "charge": -0.85, "hydrogen_bonds_accepted": 0}, {"atoms": "Si2–O1", "group": "OH", "length_ang": 1.654, "bond_order": 0.75, "charge": -0.88, "hydrogen_bonds_accepted": 0, "angle_from_the_leaving_atom": 81}, {"atoms": "Si2–O3", "group": "OH", "length_ang": 1.666, "bond_order": 0.72, "charge": -0.87, "hydrogen_bonds_accepted": 1, "angle_from_the_leaving_atom": 86}, {"atoms": "Si2–C4", "group": "CH₂(C)", "length_ang": 1.87, "bond_order": 0.76, "charge": -0.73, "angle_from_the_leaving_atom": 90}, {"atoms": "Si2–O13", "group": "OH", "length_ang": 1.789, "bond_order": 0.52, "charge": -0.78, "hydrogen_bonds_accepted": 1, "angle_from_the_leaving_atom": 173}], "other_changing_bonds": [{"atoms": "O12–H26", "length_ang": 1.197, "bond_order": 0.43}, {"atoms": "O13–H26", "length_ang": 1.219, "bond_order": 0.4}]}, {"point": "the products' complex", "molecules": "SiC₃H₇O₃F₃ + SiH₄O + H₃O⁺ + 2 H₂O", "energy_without_thermal_terms_by_ωB97M-V_kJ_per_mol": -20.6, "centre": "Si2", "centre's_charge": 1.86, "centre's_neighbours": [{"atoms": "Si2–O10", "group": "OH(Si), which leaves", "length_ang": 3.619, "bond_order": 0, "charge": -0.89, "hydrogen_bonds_accepted": 1}, {"atoms": "Si2–O1", "group": "OH", "length_ang": 1.639, "bond_order": 0.76, "charge": -0.9, "hydrogen_bonds_accepted": 1}, {"atoms": "Si2–O3", "group": "OH", "length_ang": 1.667, "bond_order": 0.69, "charge": -0.86, "hydrogen_bonds_accepted": 1}, {"atoms": "Si2–C4", "group": "CH₂(C)", "length_ang": 1.851, "bond_order": 0.77, "charge": -0.75}, {"atoms": "Si2–O13", "group": "OH", "length_ang": 1.637, "bond_order": 0.78, "charge": -0.9, "hydrogen_bonds_accepted": 0}]}], "barrier": {"range_over_the_methods_kJ_per_mol": 10.5, "that_range_as_percent_of_ωB97M-V's_barrier": 11, "by_ωB97M-V_it_runs": "from the separate reactants to saddle 2", "its_parts_by_ωB97M-V_kJ_per_mol": {"energy_in_a_vacuum": 10.5, "the_continuum": 12.8, "zero_point_energy": 8.6, "thermal_enthalpy": -6.6, "minus_T_times_entropy": 71.9}, "the_same_rise_by_the_structures'_B3LYP-D4_kJ_per_mol": 107.4}, "rates": [{"celsius": 25, "barrier_by_ωB97M-V_kJ_per_mol": 97.2, "log10_of_the_rate_per_second_with_1_mol_per_L_of_etchant": {"ωB97M-V": -4.2, "PBE0-D3(BJ)": -4.1, "r²SCAN-D4": -3.3, "LC-ωPBE-D3(BJ)": -4.4, "ωB97M-V in C-PCM": -5.2}, "log10_of_the_dilute_rate_constant_from_the_separate_reactants_by_ωB97M-V_L_per_mol_s": -4.2}, {"celsius": 80, "barrier_by_ωB97M-V_kJ_per_mol": 109.8, "log10_of_the_rate_per_second_with_1_mol_per_L_of_etchant": {"ωB97M-V": -3.4, "PBE0-D3(BJ)": -3.2, "r²SCAN-D4": -2.6, "LC-ωPBE-D3(BJ)": -3.5, "ωB97M-V in C-PCM": -4.2}}, {"celsius": 160, "barrier_by_ωB97M-V_kJ_per_mol": 128.0, "log10_of_the_rate_per_second_with_1_mol_per_L_of_etchant": {"ωB97M-V": -2.5, "PBE0-D3(BJ)": -2.4, "r²SCAN-D4": -1.9, "LC-ωPBE-D3(BJ)": -2.6, "ωB97M-V in C-PCM": -3.1}}], "net_reaction": {"about": "That bond's reaction with the neutral reagent, between separate molecules in the continuum with no explicit water, each at 1 mol/L but for water, which is pure. Against eight measured equilibria, ωB97M-V's net reactions are 28 kJ/mol (109%) too favourable for the four in which HF replaces a borate's OH, and 6 (47%) off on average for the rest.", "smiles": "O + O[Si](O)(CCC(F)(F)F)O[SiH3] >> O[SiH3] + O[Si](O)(O)CCC(F)(F)F", "free_energy_at_25_C_kJ_per_mol": {"ωB97M-V": 7.5, "PBE0-D3(BJ)": 8.1, "r²SCAN-D4": 6.4, "LC-ωPBE-D3(BJ)": 9.8, "CCSD(T)": 9.7, "ωB97M-V in C-PCM": 8.1}, "energy_without_thermal_terms_by_ωB97M-V_kJ_per_mol": 19.7}, "other_saddles_or_held_points": {"about": "These are the structures' own B3LYP-D4 energies, with no thermal terms, above the reactants' complex. None is on the paths above.", "list": [{"between": ["the reactants' complex", "the products' complex"], "is_a_saddle": true, "energy_kJ_per_mol": 96.2, "changing_bonds_ang": ["Si–O 2.39", "O–H 1.39", "O–H 1.08"]}]}, "starts_in_the_search": 7553, "series": ["Si(OH)₂R–OSiH₃, in which what changes is the group R on the centre", "Si(CH₂CH₂CF₃)(OH)₂–OSiH₃ with each etchant"], "structures_ang": {"the separate cluster": ["O -0.792 2.038 1.823", "Si 0.212 1.144 0.870", "O 1.757 1.158 1.431", "C -0.317 -0.629 0.783", "C 0.558 -1.507 -0.119", "C 0.096 -2.942 -0.183", "F 0.895 -3.696 -0.977", "F 0.086 -3.548 1.030", "F -1.160 -3.069 -0.678", "O 0.158 1.873 -0.585", "Si -0.651 2.326 -1.943", "H -0.888 1.791 2.756", "H 2.221 2.004 1.524", "H -0.327 -1.026 1.813", "H -1.362 -0.640 0.431", "H 0.568 -1.137 -1.156", "H 1.601 -1.532 0.231", "H -1.427 1.180 -2.474", "H -1.574 3.444 -1.630", "H 0.345 2.767 -2.946"], "the reactants' complex": ["O 0.258 -0.746 0.212", "Si 0.071 0.879 0.296", "O 1.267 1.482 -0.689", "C -1.600 1.352 -0.358", "C -2.810 1.340 0.587", "C -3.156 -0.010 1.162", "F -4.288 0.031 1.901", "F -3.350 -0.955 0.212", "F -2.188 -0.497 1.984", "O 0.317 1.457 1.795", "Si 0.231 1.335 3.436", "O 2.948 -0.216 -1.766", "O -0.587 -2.015 -2.112", "O 2.789 -1.815 0.322", "O 1.573 -1.313 -3.546", "H 1.145 -1.156 0.357", "H 1.444 2.435 -0.724", "H -1.802 0.738 -1.251", "H -1.493 2.385 -0.732", "H -3.710 1.686 0.058", "H -2.658 2.013 1.445", "H 1.329 2.144 4.012", "H 0.380 -0.081 3.845", "H -1.074 1.859 3.903", "H 2.355 0.518 -1.410", "H 3.021 -0.874 -1.007", "H 2.401 -0.696 -2.536", "H -0.368 -1.586 -1.253", "H -1.395 -1.573 -2.414", "H 2.863 -2.773 0.178", "H 3.360 -1.619 1.083", "H 0.744 -1.617 -3.079", "H 1.985 -2.113 -3.911"], "saddle 1": ["O 2.201 0.513 -1.370", "Si 0.722 0.029 -0.817", "O -0.432 -0.505 -1.892", "C 0.379 -0.088 1.016", "C -0.838 -0.957 1.354", "C -1.078 -1.084 2.837", "F -0.044 -1.670 3.490", "F -2.173 -1.835 3.111", "F -1.277 0.112 3.444", "O 0.147 1.747 -1.019", "Si 0.910 2.993 -1.880", "O 2.756 -2.767 1.281", "O -2.058 2.173 -0.058", "O 1.373 -1.877 -0.747", "O -3.101 0.264 -1.549", "H 2.902 -0.146 -1.470", "H -0.464 -1.460 -2.048", "H 0.238 0.928 1.412", "H 1.279 -0.496 1.503", "H -0.727 -1.981 0.970", "H -1.762 -0.542 0.925", "H -0.092 4.082 -1.886", "H 2.132 3.426 -1.176", "H 1.199 2.546 -3.256", "H 2.208 -2.715 2.082", "H 1.934 -2.193 0.033", "H -0.848 1.983 -0.575", "H -2.395 3.055 -0.284", "H -2.618 1.512 -0.564", "H 1.746 -2.280 -1.549", "H 3.540 -2.232 1.484", "H -2.198 -0.086 -1.727", "H -3.560 -0.446 -1.073"], "intermediate 1": ["O -1.216 -1.902 -0.860", "Si -0.186 -0.658 -0.510", "O 1.441 -0.818 -0.799", "C -0.812 0.843 0.414", "C 0.308 1.659 1.068", "C -0.196 2.846 1.849", "F -0.896 3.721 1.085", "F 0.818 3.553 2.405", "F -1.017 2.495 2.869", "O 0.277 -1.519 1.194", "Si 1.780 -2.164 1.638", "O 0.226 2.502 -2.576", "O -0.553 0.047 -2.172", "O -0.142 -1.410 -4.290", "O -1.542 -1.610 2.996", "H -1.242 -2.630 -0.223", "H 1.777 -0.571 -1.672", "H -1.516 0.490 1.185", "H -1.390 1.480 -0.272", "H 0.894 1.054 1.775", "H 1.009 2.057 0.318", "H 2.788 -1.092 1.738", "H 1.541 -2.761 2.972", "H 2.180 -3.208 0.676", "H 1.156 2.566 -2.846", "H -0.465 -1.546 1.902", "H 0.179 2.982 -1.732", "H -0.237 0.990 -2.358", "H -0.398 -0.526 -2.994", "H 0.565 -2.059 -4.144", "H -0.922 -1.941 -4.520", "H -1.905 -0.726 3.168", "H -2.304 -2.144 2.716"], "saddle 2": ["O 0.528 -2.398 1.404", "Si 0.023 -1.128 0.473", "O -1.534 -0.544 0.577", "C 1.314 -0.079 -0.381", "C 0.689 0.948 -1.334", "C 1.710 1.770 -2.080", "F 1.125 2.659 -2.921", "F 2.539 1.016 -2.843", "F 2.507 2.495 -1.257", "O 0.364 -0.103 2.233", "Si 0.676 -0.780 3.744", "O -1.827 -1.398 -2.781", "O -0.443 -2.122 -0.939", "O 0.496 2.473 1.986", "O -3.002 0.523 -1.502", "H 0.334 -3.292 1.086", "H 0.412 0.908 2.143", "H 1.955 -0.771 -0.951", "H 1.958 0.425 0.352", "H 0.052 1.665 -0.794", "H 0.064 0.465 -2.099", "H 0.697 0.364 4.686", "H -0.413 -1.710 4.103", "H 1.988 -1.458 3.756", "H -1.720 -0.008 1.362", "H -1.127 -1.748 -1.876", "H -1.268 -1.046 -3.494", "H -2.360 -0.616 -2.411", "H 0.250 -2.697 -1.300", "H -0.386 2.876 1.949", "H 0.910 2.702 1.137", "H -3.952 0.393 -1.354", "H -2.560 0.217 -0.675"], "the products' complex": ["O 1.408 0.465 0.017", "Si 1.028 -0.757 1.042", "O 0.176 -0.022 2.271", "C 0.006 -2.090 0.265", "C 0.639 -2.733 -0.975", "C -0.244 -3.772 -1.622", "F -0.552 -4.796 -0.789", "F -1.425 -3.266 -2.051", "F 0.347 -4.330 -2.707", "O -0.706 1.414 -1.277", "Si -1.501 0.694 -2.547", "O -0.096 2.572 2.316", "O 2.412 -1.425 1.606", "O 2.063 2.957 1.042", "O -1.962 3.019 0.538", "H 0.652 0.847 -0.511", "H -1.203 2.010 -0.662", "H -0.967 -1.639 0.009", "H -0.196 -2.853 1.036", "H 1.586 -3.237 -0.731", "H 0.852 -1.984 -1.753", "H -2.631 -0.134 -2.059", "H -2.021 1.719 -3.486", "H -0.495 -0.156 -3.219", "H -0.149 -0.544 3.022", "H -0.845 2.791 1.669", "H 0.795 2.832 1.847", "H -0.058 1.563 2.376", "H 3.085 -0.867 2.027", "H 2.858 2.992 1.598", "H 2.063 2.062 0.628", "H -2.072 3.948 0.274", "H -2.847 2.720 0.808"]}, "run_times": ["search by a learned potential (OrbMol-v2) plus a model of solvation (33 atoms): 903 s on 32 vCPUs (Intel Xeon).", "convergence of saddles, with the descents to their ends, by B3LYP-D4 in C-PCM water, in PySCF, 5 runs (33 atoms): 1,065 to 2,356 s each on 16 vCPUs (AMD EPYC, Intel Xeon).", "relaxation of the lowest candidates by B3LYP-D4 in C-PCM water, in PySCF, 3 runs (33 atoms): 756 to 1,060 s each on 16 vCPUs (AMD EPYC, Intel Xeon).", "vibrations by B3LYP-D4 in C-PCM water, in PySCF, 5 runs (33 atoms): 902 to 1,307 s each on 32 vCPUs (AMD EPYC).", "def2-TZVPD single points in PySCF, in four functionals in SMD water, and in ωB97M-V also in C-PCM and a vacuum, 8 runs (33 atoms): 838 to 1,288 s each on 8 vCPUs (AMD EPYC, Intel Xeon).", "search by a learned potential (OrbMol-v2) plus a model of solvation, 3 runs (13 to 20 atoms): 124 to 314 s each on 16 vCPUs (AMD EPYC, Intel Xeon).", "relaxation of the lowest candidates by B3LYP-D4 in C-PCM water, in PySCF, 2 runs (17 to 20 atoms): 279 to 427 s each on 8 vCPUs (AMD EPYC, Intel Xeon).", "vibrations by B3LYP-D4 in C-PCM water, in PySCF, 2 runs (17 to 20 atoms): 170 to 453 s each on 16 vCPUs (AMD EPYC, Intel Xeon).", "relaxation of the lowest candidates by B3LYP-D4 in C-PCM water, in PySCF, 3 runs (3 to 13 atoms): 17 to 107 s each on 4 vCPUs (AMD EPYC).", "vibrations by B3LYP-D4 in C-PCM water, in PySCF, 3 runs (3 to 13 atoms): 7 to 149 s each on 4 vCPUs (AMD EPYC, Intel Xeon).", "search by a learned potential (OrbMol-v2) plus a model of solvation, 2 runs (3 to 6 atoms): 10 to 18 s each on 4 vCPUs (AMD EPYC).", "def2-TZVPD single points in PySCF, in four functionals in SMD water, and in ωB97M-V also in C-PCM and a vacuum, 5 runs (3 to 20 atoms): 18 to 508 s each on 4 vCPUs (AMD EPYC, Intel Xeon)."]}